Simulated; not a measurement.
{"material": "amorphous In₉₁Sn₉ oxide", "nominal_atomic_percent": {"In": 35.76, "O": 60.71, "Sn": 3.54}, "how_its_cells_were_made": "The learned potential PET-MAD-S 1.6 cooled 6 melts of about 100 atoms (starting temperature 3300 to 3700 K) at 75 to 660 K/ps, with its pressure corrected to DFT's, to 45% of their starting temperature, and then to 300 K in a few ps. VASP, in r²SCAN+rVV10 without spin, then relaxed each glass's atoms and volume at 0 K. Springs kept the hot anions from pairing. So fast a quench leaves more disorder than a real glass has, and the composition may really crystallise or unmix.", "cell": "Number 1 of 6. One cell's values scatter about the glass's.", "atoms_in_the_cell": {"In": 36, "O": 62, "Sn": 4}, "structure": {"method": "A learned potential's quench, last relaxed in r²SCAN+rVV10 by our DFT code.", "cubic_cell_side_angstrom": 11.067, "positions_angstrom": {"In": [[7.57, 7.39, 0.64], [4.93, 10.44, 0.98], [3.46, 3.95, 5.34], [5.56, 2.82, 3.13], [0.92, 1.23, 7.13], [4.66, 5.74, 2.16], [8.94, 10.44, 6.44], [3.68, 0.32, 3.97], [8.48, 4.65, 9.58], [6.7, 5.96, 5.02], [8.29, 1.84, 0.76], [8.44, 4.85, 2.84], [9.78, 10.22, 9.75], [2.5, 7.13, 7.66], [4.1, 8.55, 4.38], [7.02, 9.32, 3.62], [8.49, 1.32, 3.83], [1.63, 6.24, 4.23], [0.3, 11.03, 2.15], [5.34, 2.46, 11.06], [2.02, 10.45, 10.04], [0.05, 4.99, 1.04], [0.15, 2.25, 9.98], [10.9, 7.28, 9.42], [7.62, 1.5, 8.7], [4.64, 7.82, 10.05], [2.73, 5.07, 10.19], [5.8, 1.45, 6.04], [4.44, 9.95, 7.53], [0.83, 4.27, 7.3], [9.93, 6.88, 6.2], [1.96, 7.85, 1.32], [5.63, 4.83, 8.26], [3.73, 2.05, 8.48], [1.2, 9.29, 5.75], [2.58, 2.1, 1.23]], "O": [[9.38, 6.2, 8.35], [4.2, 2.15, 4.7], [6.45, 0.75, 0.49], [2.32, 9.88, 4.05], [4.17, 1.12, 2.1], [1.76, 2.85, 8.62], [8.37, 8.69, 2.16], [5.05, 4.82, 4.12], [6.94, 6.15, 9.82], [9.99, 3.84, 10.7], [3.67, 6.49, 0.45], [8.59, 10.34, 4.45], [3.65, 1.11, 10.47], [3.01, 9.54, 0.66], [1.44, 1.49, 3.08], [5.11, 9.83, 2.99], [4.43, 3.75, 9.68], [8.57, 8.34, 6.74], [0.43, 0.34, 8.94], [5.87, 8.61, 0.41], [8.31, 10.6, 8.35], [10.41, 4.85, 5.9], [1.02, 6.52, 11.01], [2.33, 5.6, 6.1], [1.52, 2.81, 5.82], [4.04, 6.21, 8.76], [6.49, 1.2, 4.03], [0.13, 7.77, 4.7], [1.63, 3.69, 0.31], [9.29, 1.15, 10.19], [7.57, 3.01, 2.32], [3.15, 8.94, 8.97], [4.99, 10.55, 5.61], [7.23, 3.0, 10.32], [10.33, 2.77, 7.75], [6.01, 7.82, 4.62], [0.49, 7.94, 7.38], [10.37, 3.89, 2.69], [5.6, 0.95, 8.12], [3.22, 7.11, 3.11], [5.87, 8.65, 8.47], [9.51, 0.83, 2.11], [3.14, 8.48, 6.23], [1.29, 5.68, 8.7], [9.99, 2.25, 4.9], [10.98, 10.82, 6.06], [6.68, 6.2, 7.08], [7.74, 4.12, 4.87], [2.87, 0.39, 7.47], [4.71, 3.39, 6.97], [0.57, 6.46, 2.5], [2.09, 4.26, 3.63], [4.49, 3.67, 1.52], [8.74, 8.27, 9.97], [8.82, 6.6, 4.2], [1.04, 0.85, 0.4], [7.65, 3.68, 7.89], [0.26, 9.02, 2.12], [7.95, 1.49, 6.44], [6.7, 6.0, 2.09], [9.31, 6.24, 1.34], [0.35, 9.1, 10.31]], "Sn": [[0.54, 3.03, 4.01], [10.0, 7.67, 2.85], [8.95, 3.36, 6.32], [7.58, 7.6, 8.35]]}}, "density": {"method": "The volume that VASP's r²SCAN+rVV10 gave after the learned potential's quench.", "known_error": "It was 4% from the measured density (root mean square) in 45 oxide glasses and dense films.", "g_per_cm3": 6.86}, "thermal_conductivity": {"method": "Calculated by the harmonic theory of Allen and Feldman, in r²SCAN+rVV10 without spin, by our plane-wave PAW DFT code. That relaxed the cell's atoms again at its volume, to 0.003 eV/Å, and found its force constants by perturbation theory, at 500 eV and Γ. They were interpolated to 4×4×4 wavevectors, with the long-ranged forces of the Born charges. A mode's diffusivity sums its couplings to the others by the heat flux, and we gave that sum's delta function a Gaussian's standard deviation of 0.98 meV, which is four spacings of the lower half of the modes. The modes have Bose–Einstein statistics, and the structure is frozen at every temperature. Anharmonicity, the long free paths of sound waves, any electrons' heat and a film's interfaces are left out.", "known_error": "It usually reads low, and it failed its check on films. For about 55 bulk oxide glasses at room temperature, it gave a median 0.8 of the measured value, and 0.65 to 1.1 for eight in ten. About a quarter of those were measured as diffusivities, which we multiplied by our own heat capacities. For 19 oxide and nitride films the median was 0.8 too, but that range was 0.5 to 1.6, and it predicted the changes between one laboratory's films no better than assuming none. In–Zn and In–Ga–Zn oxides read 0.45 to 0.75, and no oxide of Hf or Zr could be checked. Other temperatures are nearly unchecked, and the cold values can be much lower still, as Si₃N₄'s was at 100 K.", "at_300_k_w_per_m_k": 0.815, "along_x_y_and_z_at_300_k_w_per_m_k": [0.84, 0.814, 0.791], "by_temperature_w_per_m_k": {"100 K": 0.458, "150 K": 0.602, "200 K": 0.701, "250 K": 0.769, "300 K": 0.815, "400 K": 0.87, "500 K": 0.9, "600 K": 0.917}}, "dielectric_response": {"method": "Perturbation theory in r²SCAN+rVV10 by our DFT code, on a shifted 2×2×2 mesh, with the ions' part from the harmonic modes at Γ. One soft mode can dominate that part in a cell.", "known_error": "These weren't themselves checked against measurements. In 356 oxide cells both constants were a median 2% above those of a method in VASP, whose static constant erred by about 25% against measured oxides. That one was 1.6 to 1.8 times too high for five of nine films with much La or Zr, and only 0.4 to 0.6 of the four highest measured constants, those of Nb₂O₅, SrTa₂O₆, LaLuO₃ and a bismuth borate.", "electronic_dielectric_constant": 4.48, "static_dielectric_constant": 16.5, "mean_born_charges_e": {"In": 3.27, "O": -2.15, "Sn": 4.01}}, "notes_on_the_results": {"remarks": ["3 of the 6 melts showed Bragg peaks at first, and ended amorphous only when cooled again, faster."]}, "run_times": ["r²SCAN+rVV10 relaxation, perturbation theory with a field and Allen–Feldman sums in our DFT code (102 atoms): 644 s on 16 vCPUs (AMD EPYC)."]}